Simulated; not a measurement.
{"formula": "YSnF7", "space_group": "P2_1", "property": "relaxed structure and formation energy", "method": {"name": "r²SCAN", "program": "dft", "known_error": "On oxides and halides in our tests, it missed measured formation enthalpies by 0.07 eV per atom and volumes by 1% on average. Its competing phases and elements may have used any of our builds. Put on one zero, their energies agreed within 0.13 meV per atom in nine of ten, but about one magnetic run in fifty ended in another state."}, "notes": ["The values with spin–orbit coupling rest on a further run, with no atom moved. All the others leave it out.", "The hull is built from a list of measured and predicted phases of these elements, in the same method. Most of those were relaxed by a learned potential and then loosely by DFT, which in a few left the potential's cell as it was.", "In our tests the cohesive energies of 22 transition metals missed by 0.4 eV per atom on average, and a compound carries its elements' errors in proportion.", "A label such as F1 counts that element's sites, in the structure's order.", "The formation energy is relative to hcp Y (ferromagnetic in r²SCAN, unlike the real metal; the moments lower that metal by about 40 meV per Y atom), grey Sn and F₂ molecules.", "A real form can lie above another if it is made at high pressure or temperature. DFT can also misrank two forms, as r²SCAN puts rutile above anatase, and hcp Co above bcc.", "The gap of a halide in r²SCAN is typically 25 to 35% too narrow, by our tests."], "structure": {"cell": {"a": 5.962, "b": 5.681, "c": 8.134, "beta": 102.74}, "sites": [["Y", "2a", 0.1563, 0, 0.1884], ["Sn", "2a", 0.3123, -0.0084, 0.7258], ["F", "2a", 0.0553, 0.2149, 0.706], ["F", "2a", 0.0384, 0.2972, 0.0192], ["F", "2a", 0.1074, 0.7143, 0.708], ["F", "2a", 0.2666, 0.9982, 0.4797], ["F", "2a", 0.3691, 0.991, 0.973], ["F", "2a", 0.4546, 0.7439, 0.2591], ["F", "2a", 0.4339, 0.2673, 0.2674]], "relaxed_in": "r²SCAN", "before_relaxation": {"source": "a measured one from the Crystallography Open Database", "space_group": "P2_1", "cell": {"a": 5.954, "b": 5.565, "c": 8.057, "beta": 103.32}, "sites": [["Y", "2a", 0.1562, 0, 0.1871], ["Sn", "2a", 0.3142, 0.0004, 0.7271], ["F", "2a", 0.0473, 0.2069, 0.7082], ["F", "2a", 0.0643, 0.3348, 0.0308], ["F", "2a", 0.1298, 0.6999, 0.7182], ["F", "2a", 0.261, 0.997, 0.4799], ["F", "2a", 0.3685, 0.9961, 0.9738], ["F", "2a", 0.4155, 0.718, 0.2595], ["F", "2a", 0.4796, 0.2386, 0.2661]]}}, "values": {"formation_energy_eV_per_atom": -3.51, "energy_above_hull_meV_per_atom": 8, "cohesive_energy_eV_per_atom": 5.01, "band_gap_eV": 6.06, "gap_is_direct": true, "least_direct_gap_eV": 6.06, "density_g_per_cm3": 4.21, "volume_Å3_per_atom": 14.93, "magnetic_order": "none", "formation_energy_with_spin_orbit_eV_per_atom": -3.507, "band_gap_with_spin_orbit_eV": 6.06, "least_direct_gap_with_spin_orbit_eV": 6.06, "dimensions_of_bonding": 3, "is_polar": true, "nearest_neighbours_Å": {"Sn–F": 1.96, "Y–F": 2.16}, "neighbours": {"Y": "8 F at 2.16 to 2.38 Å [YF₈ triangular dodecahedron]", "Sn": "6 F (2 at 1.96, 2 at 1.97 and 2 at 1.98 Å) [SnF₆ octahedron, angles 87 to 94°]", "F1, F3, F4, F5, F6 and F7": "1 Sn at 1.96 to 1.98 Å and 1 Y at 2.23 to 2.38 Å", "F2": "2 Y at 2.16 and 2.19 Å (161° apart)"}, "lowest_mixture_of_other_formulas": [{"formula": "SnF4", "space_group": "I4/mmm", "share_of_atoms": 0.556, "formation_energy_eV_per_atom": -2.623, "structure_is_from": "the Materials Project"}, {"formula": "YF3", "space_group": "Pnma", "share_of_atoms": 0.444, "formation_energy_eV_per_atom": -4.486, "structure_is_from": "the Materials Project"}], "energy_above_that_mixture_meV_per_atom": -59}, "measured": ["Measured at 293 K: a = 5.954 Å, b = 5.565 Å, c = 8.057 Å and β = 103.32° (European Journal of Solid State and Inorganic Chemistry 29, 659, 1992; COD 4030438). The relaxed volume is 3.4% larger. In the measured cell, the relaxed fractional coordinates put the farthest atom 0.31 Å from its measured place.", "Measured: volume 14.43 Å³/atom (293 K, diffraction)."], "notes_on_the_results": {"notes": ["DFT reaches this structure both by itself and after a learned potential has taken the relaxation's first steps. No distortion of lower symmetry was looked for, except any that an order of spins or orbitals brings, so the crystal may be unstable against one.", "Through its 8 F, Y shares corners with 2 Y and 6 Sn. Through its 6 F, Sn shares corners with 6 Y.", "The crystal lies 8 meV per atom above another structure of this formula, one from the Materials Project in space group P2_1/c. That structure has a formation energy of −3.518 eV per atom and 14.5 Å³ per atom, and is listed with 36 atoms in its primitive cell. On its own mesh of k-points, that structure's gap is 6.2 eV in r²SCAN. The Materials Project or the COD lists a sample in that space group.", "No moments survive from a start with parallel spins.", "The band gap is direct, at Γ."]}, "run_times": {"relaxation_and_ground_state": ["r²SCAN single point, 3 runs (18 atoms): from 10 s (24 k-points) to 26 s (36 k-points, spin-polarised) on 4 vCPUs (AMD EPYC), summing to 55 s.", "r²SCAN single point (18 atoms, 160 k-points): 14 s on 16 vCPUs (AMD EPYC).", "r²SCAN relaxation (18 atoms, 36 k-points, 6 steps): 7 s on 16 vCPUs (AMD EPYC).", "r²SCAN relaxation (18 atoms, 24 k-points, 6 steps): 19 s on 4 vCPUs (AMD EPYC).", "r²SCAN single point with band energies (18 atoms, 36 k-points, bands at 99 k-points): 15 s on 16 vCPUs (AMD EPYC).", "r²SCAN single point with band energies (18 atoms, 36 k-points, bands at 11 k-points): 17 s on 4 vCPUs (AMD EPYC).", "r²SCAN+SOC single point with band energies (18 atoms, 24 k-points, bands at 12 k-points): 19 s on 16 vCPUs (AMD EPYC).", "Together these used 21 vCPU-minutes."]}}